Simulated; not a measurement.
{"formula": "Ba2BiRuO6", "space_group": "P6_3/mmc", "property": "magnetic ground state among collinear orders", "method": {"name": "r²SCAN", "program": "dft", "known_error": "On insulators without a U in our tests, it told rightly whether a magnet has a net moment or is an antiferromagnet in 124 of 135, missed measured ordered moments by 0.4 μB on average, and gave an order to 9 of 22 that really have none. Its competing phases and elements may have used any of our builds. Put on one zero, their energies agreed within 0.13 meV per atom in nine of ten, but about one magnetic run in fifty ended in another state."}, "notes": ["The moments are spins alone, and a site's is that within a sphere whose radius is about 0.4 of its atom's shortest bond. That holds only a third to three quarters of a 4d or 5d ion's spin.", "A label such as O3 counts that element's sites, in the structure's order.", "The values with spin–orbit coupling rest on a further run, with no atom moved and the spins started along c. All the others leave it out.", "A real form can lie above another if it is made at high pressure or temperature. DFT can also misrank two forms, as r²SCAN puts rutile above anatase, and hcp Co above bcc.", "The magnetic orders were compared without spin–orbit coupling, which is strong on Ru, and can change which is lowest."], "caution": "Some of these results are doubtful; see the notes after them.", "structure": {"cell": {"a": 6.074, "c": 20.141}, "sites": [["Ba", "2a", 0, 0, 0], ["Ba", "2c", "1/3", "2/3", 0.25], ["Ba", "4f", "1/3", "2/3", 0.643], ["Bi", "4f", "1/3", "2/3", 0.0613], ["Ru", "4e", 0, 0, 0.1859], ["O", "6g", 0.5, 0, 0], ["O", "6h", 0.8468, 0.6936, 0.25], ["O", "12k", 0.1506, 0.3012, 0.1354]], "relaxed_in": "r²SCAN", "starting_structure": "a calculated one from the Materials Project"}, "values": {"magnetic_order": "antiferromagnetic", "kind_of_order_is_decided_in_this_method": true, "net_moment_μB_per_formula_unit": 0.0, "site_moments_μB": {"Ru": [1.4, -1.4], "O3": [0.16, -0.16]}, "with_spin_orbit": {"sizes_of_spin_moments_μB": {"Ru": 1.39, "O": {"from": 0.0, "to": 0.16}}}, "without_it_on_the_same_k_points": {"sizes_of_spin_moments_μB": {"Ru": 1.4, "O": {"from": 0.0, "to": 0.16}}}, "list_of_orders_from_another_structure_or_filling": [{"order": "spins opposed in all of the Ru–Ru pairs at 2.44 Å, 2/3 at 6.08 Å and none at 7.48 Å", "energy_meV_per_magnetic_atom": -67}, {"order": "the ground state's order (spins opposed in all of the Ru–Ru pairs at 2.44 Å, 2/3 at 6.08 Å and all at 7.48 Å)", "energy_meV_per_magnetic_atom": -67}, {"order": "spins opposed in all of the Ru–Ru pairs at 2.44 Å, none at 6.08 Å and none at 7.48 Å", "energy_meV_per_magnetic_atom": -60}, {"order": "spins opposed in all of the Ru–Ru pairs at 2.44 Å, none at 6.08 Å and all at 7.48 Å", "energy_meV_per_magnetic_atom": -59}, {"order": "parallel spins (1.0 μB on Ru)", "energy_meV_per_magnetic_atom": 0}]}, "ground_state": {"method": "r²SCAN", "program": "dft", "energy_above_hull_meV_per_atom": 26}, "notes_on_the_results": {"notes": ["By their coarse meshes of k-points, the list's energies can be several meV off.", "The runs in the list of orders had another structure, spin state or filling of the orbitals than the ground state, so their energies don't measure the coupling of its spins.", "The crystal lies 26 meV per atom above another structure of this formula, one from our own calculations in space group R-3.", "Spins are opposed in all of the Ru–Ru pairs at 2.58 Å.", "This is the lowest state found from 11 collinear starts. The list's distances and energies, per Ru, are from rougher runs with fewer k-points, on the structure to which parallel spins first relaxed. With the two compared states relaxed and with the full k-points, this state lies 60 meV per Ru below parallel spins. The order that is lowest in the list has no final run to set against this one, so the pattern of the opposed spins is in doubt. The list leaves out further states, from −31 up.", "Parallel spins gain 43 meV per Ru when they are relaxed from the opposed order's symmetrised structure, with the net moment held at 12 μB in the primitive cell, instead of the 8.2 that they had reached freely. That shifts atoms by up to 0.10 Å, and the gain includes any tilts or other moves that come with it. The comparison of the orders is with that state.", "The ground state's band edges weren't searched for again with spin–orbit coupling, so its gap with that may be too wide.", "Without a U, the gap in r²SCAN of a compound with moments on an open d shell can be several times too narrow."]}}